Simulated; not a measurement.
{"formula": "Ni4O(PO4)2", "space_group": "P2_1/c", "property": "refractive index and optical absorption", "method": {"name": "r²SCAN+U by independent particles, moved to HSE06's gap, without excitons, local fields, phonons or spin–orbit coupling", "program": "dft", "known_error": "We have no test on magnets, and in our tests on 54 other crystals with direct gaps over 1.2 eV, it missed the refractive index measured below the gap by 3% on average."}, "notes": ["In a magnet one shift for all transitions is crude, and those within an ion's own shell, which colour many such crystals, are missing.", "The onsets share the error of HSE06's gap. In our tests on 44 magnetic insulators of 3d metals, HSE06 missed the measured gap, mostly an edge of absorption, by 0.7 eV on average, and was usually too wide.", "The remaining notes are on the crystal's structure and ground state.", "In our tests on oxides of divalent Mn or Ni, the gap in r²SCAN with a U was mostly too narrow, by up to 1.8 eV.", "r²SCAN+U can choose the wrong magnetic order, or give one to a crystal that really has none."], "caution": "The crystal's structure or ground state is in some doubt; see the notes after the results.", "structure": {"cell": {"a": 6.451, "b": 11.007, "c": 9.197, "beta": 106.3}, "sites": [["Ni", "4e", 0.0476, 0.1331, 0.3174], ["Ni", "4e", 0.2692, 0.1209, 0.7518], ["Ni", "4e", 0.3182, 0.6001, 0.4614], ["Ni", "4e", 0.4368, 0.5903, 0.115], ["P", "4e", 0.2081, 0.1711, 0.0776], ["P", "4e", 0.2565, 0.6315, 0.8148], ["O", "4e", 0.0065, 0.103, 0.086], ["O", "4e", 0.0304, 0.6759, 0.7323], ["O", "4e", 0.1694, 0.1962, 0.526], ["O", "4e", 0.2432, 0.5597, 0.234], ["O", "4e", 0.2576, 0.5096, 0.9034], ["O", "4e", 0.3382, 0.1895, 0.248], ["O", "4e", 0.3384, 0.0951, 0.9902], ["O", "4e", 0.3643, 0.718, 0.9472], ["O", "4e", 0.3931, 0.6111, 0.7038]], "relaxed_in": "r²SCAN+U (U = 2.4 eV on Ni)", "starting_structure": "a calculated one from the Materials Project"}, "values": {"refractive_index_at_long_wavelengths": 1.81, "electronic_permittivity": 3.29, "refractive_index_at_589_nm": 1.84, "refractive_index_at_589_nm_by_polarisation": {"along b": 1.83, "nearly perpendicular to the bc plane": 1.84, "at 4° from c": 1.85}, "birefringence_at_long_wavelengths": 0.016, "birefringence_at_589_nm": 0.018, "abbe_number": 43, "onset_of_direct_absorption_at_1_per_μm_eV": 4.4, "onset_above_band_gap_eV": 0.04, "onset_of_direct_absorption_at_10_per_μm_eV": 5.44, "direct_absorption_at_589_nm_per_μm": 0, "efficiency_of_an_ideal_solar_cell_0.5_μm_thick_by_direct_absorption_percent": 0.0}, "ground_state": {"method": "r²SCAN+U", "program": "dft", "energy_above_hull_meV_per_atom": 38, "magnetic_order": "ferrimagnetic", "kind_of_order_is_decided_in_this_method": false}, "notes_on_the_results": {"notes": ["Every transition is moved up by 1.20 eV, which makes the least direct gap 4.37 eV, as in HSE06. That is also its band gap, to within 0.02 eV.", "The transition across r²SCAN+U's least direct gap, at Γ, is weak: its Kane energy 2|p|²/m is 0.02 eV, as a mean over polarisations. That is summed over the 4 transitions within about 0.03 eV of the lowest. The first transition at that point whose mean Kane energy is 1 eV or more lies 1.34 eV higher.", "Some polarisation reaches 1 per μm at 4.38 eV, and at 4.47 eV all of them do, a spread of 0.08 eV. The first polarisation lies at 3° from a and the last along b, 90° apart.", "Up to 11 eV, the mean ε₂, smoothed by 0.1 eV, has a peak of 1.8 at 6.1 eV.", "The remaining notes are on the crystal's structure and ground state.", "The magnetic order is undecided, since the lowest states are too close to rank with confidence.", "The gap depends on the order: in r²SCAN+U and on the same k-points, another state, with opposed spins and no net moment, has a gap that is 0.12 eV wider."]}, "run_times": {"this_property": ["HSE06 single point with band energies (60 atoms, 12 k-points, bands at 7 k-points, spin-polarised): 2.4 min on 32 vCPUs (Intel Xeon).", "r²SCAN+U single point with independent-particle optics (60 atoms, 72 k-points, 509 bands, k·p interpolation between the k-points, spin-polarised): 14 min on 16 vCPUs (Intel Xeon).", "r²SCAN+U single point with independent-particle optics (60 atoms, 72 k-points, 1 k-point for the optics, 165 empty bands, spin-polarised): 14 min on 16 vCPUs (Intel Xeon).", "Together these used 8.9 vCPU-hours."]}}